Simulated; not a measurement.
{"formula": "Ca3ZnP", "space_group": "Pnma", "property": "effective masses", "method": {"name": "r²SCAN+rVV10 without spin–orbit coupling or phonons, as the bare bands' conductivity masses, averaged over each edge's carriers at 300 K", "program": "The DFT code and BoltzTraP2 26.3.1", "known_error": "We have no test on magnets, whose masses depend strongly on the functional."}, "notes": ["A carrier's mass is the harmonic mean over directions.", "The distance to the next band is the least at one k-point, among the states within 0.1 eV of the edge.", "The masses are averaged over magnetic domains.", "Spin–orbit coupling splits a degenerate valence top, and can make the holes' density-of-states mass lighter.", "The moments are held in their order, which a real crystal may have lost at 300 K. Another order, even of nearly the same energy, can halve or double a heavy mass.", "The remaining notes are on the crystal's structure and ground state.", "r²SCAN+rVV10 can choose the wrong magnetic order, or give one to a crystal that really has none."], "caution": "Some of these results are doubtful; see the notes after them.", "structure": {"cell": {"a": 7.506, "b": 4.354, "c": 16.843}, "sites": [["Ca", "4c", 0.0173, 0.25, 0.0972], ["Ca", "4c", 0.1659, 0.25, 0.7106], ["Ca", "4c", 0.3684, 0.25, 0.944], ["Zn", "4c", 0.138, 0.25, 0.3004], ["P", "4c", 0.2643, 0.25, 0.5398]], "relaxed_in": "r²SCAN+rVV10", "starting_structure": "a calculated one from the Open Quantum Materials Database"}, "values": {"electron_mass_mₑ": 0.58, "electron_masses_by_direction_mₑ": {"along b": 0.23, "along a": 2.7, "along c": 2.7}, "electron_density_of_states_mass_mₑ": 3.3, "effective_density_of_conduction_states_at_300_K_per_cm3": 1.5e+20, "distance_to_the_next_conduction_band_of_its_spin_eV": 0.0, "hole_mass_mₑ": 2.0, "hole_masses_by_direction_mₑ": {"along a": 1.7, "along b": 2.1, "along c": 2.3}, "hole_density_of_states_mass_mₑ": 4.1, "effective_density_of_valence_states_at_300_K_per_cm3": 2.1e+20, "distance_to_the_next_valence_band_of_its_spin_eV": 0.0}, "ground_state": {"method": "r²SCAN+rVV10", "program": "dft", "energy_above_hull_meV_per_atom": 66, "magnetic_order": "antiferromagnetic"}, "notes_on_the_results": {"notes": ["Two bands of one spin meet at the valence top, to within 5 meV.", "The magnetic cell is twice as large as the crystal's primitive cell. That folds the bands, so the next band can be the same one, brought from another wavevector.", "A check of the slopes at some points suggests that the interpolation makes the electrons about 11% too heavy.", "The remaining notes are on the crystal's structure and ground state.", "In r²SCAN+rVV10, a gap as narrow as this crystal's is often half the real one, or less."]}, "run_times": {"this_property": ["r²SCAN+rVV10 single point with band energies, 7 runs (40 atoms, 48 k-points, spin-polarised): from 98 s (bands at 2 k-points) to 8.2 min (bands at 320 k-points) on 16 vCPUs (Intel Xeon), summing to 36 min.", "BoltzTraP2, band interpolation and Boltzmann transport (40 atoms, 38 bands, 638 irreducible k-points): 14 s on 4 vCPUs (Intel Xeon).", "Together these used 9.6 vCPU-hours."]}}